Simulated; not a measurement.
{"formula": "PbSnPoSe", "space_group": "R3m", "property": "orbital make-up of the electronic states", "method": {"name": "r²SCAN+rVV10, with Löwdin's projections of the states", "program": "our DFT code", "known_error": "In our tests on 61 crystals, our DFT code and VASP agreed within 0.05 eV on a centre and 1 point on a share nine times in ten, but another choice of orbitals often changes a share by 10 to 60% of itself, and typically moves a centre by 0.1 eV, or by 0.3 for an early metal's d and 0.7 for a metal's p."}, "notes": ["Our DFT code projects the states on free atoms' orbitals, made orthogonal by Löwdin's method, and our own script averages over energy, so counts and shares are approximate.", "A shell's centre is the mean energy of the middle 80% of its filled states, over all its element's atoms, and its marks are the means around their 10% and 90% points. Its count includes its share of the bonds, so a formally empty shell has one too.", "Energies are from the valence-band top, and states are counted down to −17 eV. A shell may have gaps between its marks, so its centre is a mean and needn't be a level. Weight in a distant band can pull a mark far out, and the centre too.", "The shares of the highest filled and the lowest empty state are means over any states that are degenerate with them. Those within 0.3 eV can differ, since a flatter band nearby can outweigh that state.", "The rest of the states lies in shells that aren't named, such as most elements' outer s, or in no orbital, as between the atoms.", "These states are calculated without spin–orbit coupling, which would split Pb 6p, Po 6p, Se 4p and Sn 5p, and could mix or swap the make-up of the band edges.", "The remaining notes are on the crystal's structure and ground state.", "Rough estimates, from structures that learned potentials relaxed, put some other structures of this formula higher, and DFT didn't calculate them.", "Nearly all the compounds of Po from which the hull is built are copies of like elements' compounds, so a missing competing phase is likelier than usual.", "Without spin–orbit coupling, the gap in r²SCAN+rVV10 of a compound of Pb, Bi or Po can be far wider than the real one, as it is in PbTe and Bi₂Te₃.", "With spin–orbit coupling a gap in r²SCAN+rVV10 is usually too narrow, so it needn't be nearer the real one than the gap without."], "values": {"filled_shells": {"Pb 6s": {"electrons_per_atom": 1.9, "centre_eV": -8.13, "lower_mark_eV": -9.7, "upper_mark_eV": -2.7}, "Pb 6p": {"electrons_per_atom": 1.8, "centre_eV": null, "lower_mark_eV": null, "upper_mark_eV": -1.1}, "Sn 5s": {"electrons_per_atom": 1.9, "centre_eV": -6.21, "lower_mark_eV": -8.5, "upper_mark_eV": -0.9}, "Sn 5p": {"electrons_per_atom": 1.9, "centre_eV": null, "lower_mark_eV": null, "upper_mark_eV": -1.4}, "Po 6p": {"electrons_per_atom": 4.3, "centre_eV": -2.47, "lower_mark_eV": -6.0, "upper_mark_eV": -0.9}, "Se 4p": {"electrons_per_atom": 4.5, "centre_eV": -2.99, "lower_mark_eV": -6.1, "upper_mark_eV": -1.1}}, "shares_within_0.3_eV_of_the_valence_band_top_percent": {"Po 6p": 30, "Se 4p": 23, "Sn 5s": 18, "Pb 6p": 11, "Pb 6s": 7, "Sn 5p": 7, "the rest": 5}, "shares_within_0.3_eV_of_the_conduction_band_bottom_percent": {"Pb 6p": 35, "Sn 5p": 31, "Po 6p": 6, "Se 4p": 6, "Sn 5s": 2, "Pb 6s": 1, "the rest": 18}, "shares_of_the_highest_filled_state_percent": {"Po 6p": 28, "Se 4p": 27, "Sn 5s": 19, "Pb 6s": 10, "Pb 6p": 7, "Sn 5p": 4, "the rest": 5}, "shares_of_the_lowest_empty_state_percent": {"Pb 6p": 35, "Sn 5p": 32, "Se 4p": 5, "Po 6p": 5, "Sn 5s": 2, "Pb 6s": 2, "the rest": 19}}, "structure": {"cell": {"a": 4.458, "c": 21.976}, "sites": [["Pb", "3a", 0, 0, 0], ["Sn", "3a", 0, 0, 0.4841], ["Po", "3a", 0, 0, 0.2336], ["Se", "3a", 0, 0, 0.7377]], "relaxed_in": "r²SCAN+rVV10", "starting_structure": "a guess, made by putting other elements into another crystal's structure, with its cell estimated from like compounds, by learned potentials and a fit to DFT's volumes"}, "ground_state": {"method": "r²SCAN+rVV10", "program": "our DFT code", "energy_above_hull_meV_per_atom": 36, "magnetic_order": "none"}, "notes_on_the_results": {"notes": ["Part of Pb 6p lies far down, among the s bands, which pull its lower mark down to −11.5 eV, and can pull its centre too, which comes out at −3.74 eV, so neither is given as a value.", "Part of Sn 5p lies far down, among the s bands, which pull its lower mark down to −10.9 eV, and can pull its centre too, which comes out at −3.67 eV, so neither is given as a value."]}, "run_times": {"this_property": ["Our DFT code, r²SCAN+rVV10 single point with density of states (4 atoms, 8×8×8 k-mesh, 15×15×15 k-mesh for the density of states): 22 s on 16 vCPUs (AMD EPYC)."]}}